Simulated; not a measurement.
{"formula": "Y4ScMg", "space_group": "P4/mmm", "property": "a calculation that gave no result", "of": {"calculation": "a calculation of field gradients", "settings": {"element": "Sc", "spin_orbit": false}}, "method": {"name": "a calculation of field gradients, for the crystal as relaxed in r²SCAN", "program": "dft"}, "notes": ["The remaining notes are on the crystal's structure and ground state.", "r²SCAN can give a metal moments that are too large, or that the real one lacks, and can choose the wrong order."], "structure": {"cell": {"a": 3.668, "c": 13.536}, "sites": [["Y", "2g", 0, 0, 0.3453], ["Y", "2h", 0.5, 0.5, 0.1666], ["Sc", "1a", 0, 0, 0], ["Mg", "1d", 0.5, 0.5, 0.5]], "relaxed_in": "r²SCAN", "starting_structure": "a calculated one from the Alexandria database"}, "ground_state": {"method": "r²SCAN", "program": "dft", "energy_above_hull_meV_per_atom": 45, "magnetic_order": "ferrimagnetic"}, "notes_on_the_results": {"notes": ["The electrons settled in another state when they were calculated again."]}, "run_times": {"this_calculation": ["r²SCAN single point with electric field gradients, 3 runs (6 atoms, 2,166 k-points, spin-polarised): 51 s to 2.0 min each on 16 vCPUs (AMD EPYC), summing to 4.0 min."]}}